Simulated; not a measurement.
{"formula": "Sc3WMn8", "space_group": "P1", "property": "altermagnetism and spin splitting", "method": {"name": "r²SCAN", "program": "dft", "known_error": "Its classing of a given order agreed with a second analysis for all 137 antiferromagnets in our tests, so it is as sure as the calculated order and structure."}, "notes": ["The values leave out spin–orbit coupling.", "The remaining notes are on the crystal's structure and ground state.", "r²SCAN can give a metal moments that are too large, or that the real one lacks, and can choose the wrong order.", "r²SCAN's large moments on Mn made several metals' volumes over 5% too large in our tests."], "values": {"is_altermagnet": false, "largest_spin_moment_within_a_sphere_μB": 3.44}, "structure": {"cell": {"a": 5.114, "b": 5.114, "c": 8.855, "alpha": 73.31, "beta": 89.39, "gamma": 60.24}, "sites": [["Sc", "1a", 0, 0, 0], ["Sc", "1a", 0.1252, 0.7496, 0.379], ["Sc", "1a", 0.4948, 0.019, 0.5163], ["W", "1a", 0.6103, 0.7975, 0.8797], ["Mn", "1a", 0.0511, 0.3872, 0.7102], ["Mn", "1a", 0.0542, 0.3717, 0.1852], ["Mn", "1a", 0.0649, 0.889, 0.6974], ["Mn", "1a", 0.3109, 0.3895, 0.943], ["Mn", "1a", 0.5599, 0.8842, 0.1888], ["Mn", "1a", 0.5607, 0.3995, 0.7022], ["Mn", "1a", 0.5677, 0.3907, 0.1781], ["Mn", "1a", 0.8072, 0.3874, 0.4443]], "relaxed_in": "r²SCAN", "starting_structure": "a calculated one from the Alexandria database"}, "ground_state": {"method": "r²SCAN", "program": "dft", "energy_above_hull_meV_per_atom": 84, "magnetic_order": "antiferromagnetic"}, "notes_on_the_results": {"notes": ["In the calculated order, spins are opposed in all of the Mn2–Mn7 pairs at 2.44 Å and in all of the Mn1–Mn4 pairs at 2.47 Å. An element's sites are numbered as they come in the structure. The real crystal's pattern can be another.", "It isn't an altermagnet, since a translation takes one spin's atoms to the other's, which makes the two spins' bands the same at every k-point. None of the orders that were searched is one.", "The remaining notes are on the crystal's structure and ground state.", "The crystal's relaxation began in space group R3m with 12 atoms in the primitive cell, and didn't keep that symmetry."]}}